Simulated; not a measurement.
{"formula": "Na2Ca3B5O8(SO4)2(OH)2Cl", "space_group": "C2/c", "property": "point defect", "of": {"defect": "Li on Ca's site", "site": ["Ca", "4e", 0, 0.3928, 0.25]}, "method": {"name": "r²SCAN supercell at one k-point, searched from several starting structures in PBEsol, corrected for its size, and set against HSE06's band edges", "program": "VASP 6.6.1, with our DFT code for the band edges and the permittivity, and pydefect 0.10.1 for the correction", "known_error": "Twenty-four acceptors' levels were 0.26 eV from measured ones on average, and mostly too deep, and localised holes were up to 0.8 eV too deep; formation energies were 0.5 eV off for Schottky and Frenkel pairs, nearly all in halides, and a like calculation of neutral oxygen vacancies was 0.8 eV off."}, "notes": ["Charges from +1 to −1 were calculated, in a supercell of 198 atoms whose images lie 10.1 Å apart. There, at one mean-value k-point, away from Γ, VASP relaxed eleven defect structures with PBEsol, and then, with r²SCAN, the best at each charge that the defect held. A relaxation stops, often at its first step in the second functional, once it is predicted to gain under 4 meV more in the first or 8 meV in the second, and that gain is counted. One that runs out of steps may have up to 50 meV left. The size correction (after Kumagai and Oba) uses a static permittivity of 6.8 to 7.9 by axis. Of two sites it is on the one that is lowest at a charge of −1, by 0.12 eV in PBEsol. Its other charges were started only there, and on another site its levels may differ.", "The remaining notes are on the crystal's structure and ground state.", "The gap in r²SCAN is typically 20 to 30% too narrow, by our tests."], "caution": "Some of these results are doubtful; see the notes after them.", "structure": {"cell": {"a": 10.088, "b": 7.825, "c": 18.704, "beta": 92.82}, "sites": [["Na", "8f", 0.157, 0.2775, 0.0764], ["Ca", "4e", 0, 0.3928, 0.25], ["Ca", "8f", 0.0879, 0.2595, 0.5975], ["H", "8f", 0.1523, 0.0551, 0.423], ["B", "4e", 0, 0.8067, 0.25], ["B", "8f", 0.1658, 0.0137, 0.8175], ["B", "8f", 0.2397, 0.2694, 0.7496], ["S", "8f", 0.1376, 0.477, 0.4223], ["Cl", "4a", 0, 0, 0], ["O", "8f", 0.0128, 0.4548, 0.3759], ["O", "8f", 0.0397, 0.1017, 0.8151], ["O", "8f", 0.1105, 0.3114, 0.7297], ["O", "8f", 0.1352, 0.345, 0.9499], ["O", "8f", 0.1383, 0.3542, 0.4809], ["O", "8f", 0.154, 0.1425, 0.2725], ["O", "8f", 0.22, 0.0338, 0.3891], ["O", "8f", 0.2291, 0.3709, 0.2096], ["O", "8f", 0.2471, 0.0446, 0.6223]], "relaxed_in": "r²SCAN", "starting_structure": "a calculated one from the Materials Project"}, "values": {"host_band_gap_eV": 7.51, "stable_charges": [0, -1], "further_charges_may_be_stable": true, "transition_levels": [{"charges": "0/-1", "above_valence_band_eV": 1.95, "below_conduction_band_eV": 5.56, "kind": "hole localised at the defect"}], "formation_energy_with_fermi_level_at_valence_band_top_eV": {"0": 1.78, "-1": 3.72}, "formation_energy_with_fermi_level_in_mid_gap_eV": -0.03, "growth_for_these_energies": {"favours_the_defect": "most", "chemical_potentials_from_elements_at_0_K_eV": {"Li": -3.29, "Ca": -6.56}, "in_equilibrium_with": ["Cl₂ gas at 1000 K and 1 bar", "O₂ gas at 1000 K and 1 bar", "solid NaCl from the Materials Project", "solid CaSO₄ from the Materials Project", "solid CaB₃O₄(OH)₃ from the Materials Project", "solid Na₂Ca(SO₄)₂ from the Materials Project", "solid NaLiB₄O₇ from the Materials Project"]}, "unpaired_electrons": {"0": 1, "-1": 0}, "capture_of_a_carrier": {"charge_before": 0, "captures": "electron", "zero_phonon_line_eV": 5.56, "relaxation_energy_eV": 1.58, "mean_phonon_energy_meV": 107, "huang_rhys_factor": 14.7, "classical_barrier_to_nonradiative_capture_eV": 2.51, "emission_peak_if_radiative_eV": 3.98, "emission_width_at_300_K_eV": 0.98}}, "ground_state": {"method": "r²SCAN", "program": "our DFT code", "energy_above_hull_meV_per_atom": 0, "magnetic_order": "none"}, "notes_on_the_results": {"notes": ["Aligned by the mean electrostatic potential, HSE06's valence-band top lies 0.85 eV below r²SCAN's, and its conduction-band bottom 0.30 eV above r²SCAN's, whose gap is 6.36 eV with the supercell's settings. Unless it is said below, a deep level stays put while those edges move, so its depth changes by that edge's shift.", "At the level (0/−1) the hole is localised on a single O (one with 2 B and 1 Ca neighbours). Its energy is taken from the orbital that it empties, in the distorted cell with that orbital filled, since r²SCAN would spread it out, and moves with the valence-band top from r²SCAN to HSE06. It isn't known whether the defect can turn positive, since no starting structure put a second hole into the first one's distortion.", "At a charge of −1, it has 4 O at 2.07 to 2.38 Å and 2 B at 2.62 to 2.76 Å, where Ca had 8 O at 2.40 to 2.61 Å and 2 B at 2.92 Å (of which 4 O are now 2.71 to 3.35 Å away), and lies 0.7 Å off the site. At a charge of 0 the defect has the localised hole. 83% of its orbital is on one O. The O's 2 bonds to B, of 1.44 to 1.47 Å, lengthen by between 0.09 and 0.15 Å, and its bond to Ca, of 2.44 Å, lengthens by 0.30 Å.", "At a charge of 0 the defect can capture an electron from the conduction-band bottom, which frees 5.56 eV. The atoms then move, by 2.7 amu^½ Å in mass-weighted distance, and give 1.58 eV to phonons, so the emission peaks at 3.98 eV. Of that relaxation, 0.31 eV is the correction for the cell's size, mostly for the ions' polarisation beyond it. The motion and its forces are only those within the cell. By the forces that set off that motion, the phonons' mean energy is 107 meV, and so the Huang–Rhys factor is 15. That makes the band 0.97 eV wide at half its height in the cold, and 0.98 eV at 300 K. The two states' parabolas cross 2.5 eV up, which is the classical barrier to capture without light. Any error in HSE06's gap passes into these energies. Stiff modes rule the phonons' mean energy, so the Huang–Rhys factor is a lower bound. The electron is taken from its band's edge, though by this method it first traps itself in this crystal, by 1.09 eV, which would lower the zero-phonon line by as much. In our tests in GaN, this method's emission peaks were 0.15 to 0.9 eV too low.", "By this method a hole also traps itself in the perfect crystal, by 1.17 eV, so no more than the rest of its depth binds it to the defect.", "Cl₂, H₂ and O₂ are taken as no richer than at 1000 K and 1 bar, and all else is at 0 K. With the Fermi level less than 3.79 eV below the conduction-band bottom its energy is below zero, so it would form until it had pushed the Fermi level back.", "Only the nearest neighbours are listed, so longer bonds may be left out. HSE06 often makes so wide a gap too narrow, by a few tenths of an eV or, in the widest, by over 2 eV, so levels may lie further from one edge or both than is given, and one just inside the true gap may be missed. The edges' error also passes into the formation energies of charged states, and of those with a shallow or localised carrier."]}, "run_times": {"this_property": ["Our DFT code, r²SCAN single point (66 atoms, 16 k-points): 10 s on 16 vCPUs (AMD EPYC).", "Our DFT code, HSE06 single point with band energies (66 atoms, 9 k-points, bands at 1 k-point): 3.3 min on 16 vCPUs (AMD EPYC).", "Our DFT code, r²SCAN single point with band energies (66 atoms, 30 k-points, bands at 4 k-points): 13 s on 16 vCPUs (AMD EPYC).", "Our DFT code, r²SCAN DFPT Γ-point phonons, permittivity and Born charges with their ground state (66 atoms, 16 k-points, further k-points of its own for the field's response): 4.1 min on 16 vCPUs (AMD EPYC).", "pydefect, finite-size charge corrections, 24 runs: 2 to 8 s each on 4 vCPUs, summing to 1.7 min.", "Its runs, timed or not, include those on the perfect crystal, and any on an element, but not those behind its hull of competing phases."]}}